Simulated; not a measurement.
{"formula": "SrCaMgAs2", "space_group": "Cmc2_1", "property": "electric field gradients and quadrupole couplings", "method": {"name": "r²SCAN+rVV10", "program": "dft", "known_error": "In our tests on 74 crystals, 83 quadrupole couplings of various elements lay typically 10% from the measured ones, and within 25% four times in five, though small ones can be far off."}, "notes": ["The gradients are for atoms at rest. Vzz is the tensor's principal value of largest size. A coupling is the size of eQVzz/h, for the isotope's tabulated quadrupole moment Q (Stone, IAEA, INDC(NDS)-0833, 2021). A site's number counts its element's sites in the structure's order.", "The remaining notes are on the crystal's structure and ground state.", "The gap in r²SCAN+rVV10 is typically 20 to 30% too narrow, by our tests."], "caution": "Some of these results are doubtful; see the notes after them.", "structure": {"cell": {"a": 4.376, "b": 16.999, "c": 7.066}, "sites": [["Sr", "4a", 0, 0.1994, 0], ["Ca", "4a", 0, 0.0282, 0.309], ["Mg", "4a", 0, 0.404, 0.1455], ["As", "4a", 0, 0.1695, 0.5476], ["As", "4a", 0, 0.4419, 0.519]], "relaxed_in": "r²SCAN+rVV10", "starting_structure": "a calculated one, made by putting other elements into a structure from the Materials Project or the Crystallography Open Database and relaxing it with the learned potential PET-OMat"}, "values": {"sites": {"Sr": {"Vzz_1e21_V_per_m2": 4.47, "asymmetry": 0.37, "isotope": "87Sr", "quadrupole_coupling_size_MHz": 33.0, "highest_NQR_line_MHz": 5.43}, "Ca": {"Vzz_1e21_V_per_m2": 1.69, "asymmetry": 0.14, "isotope": "43Ca", "quadrupole_coupling_size_MHz": 1.66, "highest_NQR_line_MHz": 0.356}, "Mg": {"Vzz_1e21_V_per_m2": 0.98, "asymmetry": 0.74, "isotope": "25Mg", "quadrupole_coupling_size_MHz": 4.72, "highest_NQR_line_MHz": 1.3}, "As1": {"Vzz_1e21_V_per_m2": 4.35, "asymmetry": 0.9, "Vzz_axis": "at 59° to its shortest bond (to Mg)", "isotope": "75As", "quadrupole_coupling_size_MHz": 32.7, "highest_NQR_line_MHz": 18.4}, "As2": {"Vzz_1e21_V_per_m2": 5.14, "asymmetry": 0.23, "Vzz_axis": "at 45° to its shortest bond (to Mg)", "isotope": "75As", "quadrupole_coupling_size_MHz": 38.7, "highest_NQR_line_MHz": 19.5}}}, "ground_state": {"method": "r²SCAN+rVV10", "program": "dft", "energy_above_hull_meV_per_atom": 0, "magnetic_order": "none"}, "notes_on_the_results": {"notes": ["By Löwdin's projections, As1's p orbital along the axis of Vzz holds 1.46 electrons, and the two across it 1.50 each on average; As2's p orbital along the axis of Vzz holds 1.47 electrons, and the two across it 1.48 each on average. These counts move charge from anions to cations, so they compare only between sites with like neighbours, and to about 0.03 electron. In our tests an imbalance of under 0.2 electron followed the gradient poorly.", "Where the asymmetry is near 1, Vzz's sign and axis say little."]}, "run_times": {"this_property": ["r²SCAN+rVV10 single point with electric field gradients (10 atoms, 162 k-points): 20 s on 4 vCPUs (AMD EPYC).", "r²SCAN+rVV10 single point (10 atoms, 162 k-points): 28 s on 4 vCPUs (AMD EPYC).", "Together these used 3.2 vCPU-minutes."]}}